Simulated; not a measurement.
{"formula": "La2Al4O9", "space_group": "Pbam", "property": "surface energy and band edges", "of": {"face": "(1 0 0)", "termination": "half a plane of Al2O, with 2 O at 0.79 Å beneath it as cut"}, "method": {"name": "r²SCAN on a slab", "program": "dft"}, "notes": ["The cut leaves half of one plane on each side, and a face that ends in a whole plane can have very different values.", "The cut breaks 14.7 Al–O (1.74 to 1.99 Å) and 8.4 La–O (2.55 Å) bonds per nm², for the two new faces together.", "The slab is bare and stoichiometric. A learned potential (PET-OMat) chose its cut and starting positions, from which r²SCAN relaxed it, with its middle held.", "The remaining notes are on the crystal's structure and ground state.", "The gap in r²SCAN is typically 20 to 30% too narrow, by our tests."], "caution": "Some of these results are doubtful; see the notes after them.", "values": {"surface_energy_J_per_m2": null, "ionisation_energy_eV": null, "electron_affinity_eV": null}, "structure": {"cell": {"a": 7.639, "b": 8.395, "c": 5.666}, "sites": [["La", "4g", 0.1489, 0.325, 0], ["Al", "4e", 0, 0, 0.2588], ["Al", "4h", 0.1425, 0.6612, 0.5], ["O", "2d", 0, 0.5, 0.5], ["O", "4g", 0.1533, 0.0514, 0], ["O", "4h", 0.1479, 0.0727, 0.5], ["O", "8i", 0.103, 0.782, 0.2499]], "relaxed_in": "r²SCAN", "starting_structure": "a calculated one from the Materials Project", "slab": {"atoms": 120, "thickness_A": 15.3, "surface_cell": {"a": 8.39, "b": 11.33, "gamma": 90.0}}}, "ground_state": {"method": "r²SCAN", "program": "dft", "energy_above_hull_meV_per_atom": 115, "magnetic_order": "none"}, "notes_on_the_results": {"notes": ["More than 3.5 Å below the face, neighbouring atoms move 0.5 Å against each other as the slab relaxes, so it may no longer be a piece of this crystal. So its figures are unreliable, and none is given as a value."], "on_the_method": {"known_error": "None applies, since it gives no value."}}, "run_times": {"this_property": ["The learned potential PET-OMat, first guess at the structure, which DFT may not use (30 atoms): 15 s on 4 vCPUs (AMD EPYC).", "The learned potential PET-OMat, screening and relaxations of candidate slabs, 3 runs (at most 128 atoms): from 6.9 min (1 face) to 29 min (13 faces) on 16 vCPUs, summing to 44 min.", "r²SCAN relaxation in a fixed cell (90 atoms, 4 k-points, cell with vacuum, 8 steps): 5 s on one H100 GPU.", "r²SCAN relaxation in a fixed cell, 8 runs (cell with vacuum): from 14 s (60 atoms, 6 k-points, 6 steps) to 2.9 min (150 atoms, 4 k-points, 9 steps) on 16 vCPUs, summing to 7.6 min.", "r²SCAN single point, 7 runs: from 11 s (30 atoms, 36 k-points) to 2.6 min (90 atoms, 6 k-points, cell with vacuum) on 4 vCPUs (Intel Xeon), summing to 7.0 min.", "r²SCAN single point, 8 runs: from 9 s (60 atoms, 24 k-points) to 69 s (150 atoms, 6 k-points, cell with vacuum) on 16 vCPUs, summing to 4.8 min.", "r²SCAN single point with band energies, 4 runs (cell with vacuum): from 83 s (90 atoms, 12 k-points, bands at 22 k-points) to 2.9 min (150 atoms, 6 k-points, bands at 14 k-points) on 16 vCPUs (Intel Xeon), summing to 8.1 min.", "r²SCAN single point with band energies, 2 runs (30 atoms, bands at 1 k-point): 12 s (16 k-points) and 13 s (24 k-points) on 4 vCPUs (Intel Xeon).", "HSE06 single point with band energies (30 atoms, 16 k-points, bands at 3 k-points): 24 s on 16 vCPUs (AMD EPYC).", "HSE06 single point, 2 runs (60 atoms, 6 k-points, cell with vacuum): 1.7 to 1.9 min each on 16 vCPUs (Intel Xeon).", "Together these used 19 vCPU-hours and 5 s of an H100.", "These runs were for 5 cuts of its faces together."]}}